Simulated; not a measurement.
{"formula": "NbVSn", "space_group": "I4mm", "property": "electric field gradients and quadrupole couplings", "method": {"name": "r²SCAN", "program": "dft", "known_error": "In our tests on 74 crystals, none a known magnet or with a U, 83 quadrupole couplings lay typically 10% from the measured ones, but small ones can be far off, and in four salts with nearly degenerate d orbitals Fe's Mössbauer splittings were mostly 1.6 to 3 times too large."}, "notes": ["The gradients are for atoms at rest. Vzz is the tensor's principal value of largest size. A coupling is the size of eQVzz/h, for the isotope's tabulated quadrupole moment Q (Stone, IAEA, INDC(NDS)-0833, 2021).", "Spin–orbit coupling is left out, which can move the gradients at and beside Sn. In our tests it moved some heavy elements' by next to nothing, and Bi's in Bi₂Se₃ by over half.", "The gradients are those of the magnetic state, whose order, uneven filling of the orbitals or slight distortion can give a site a gradient or an asymmetry that the structure's symmetry forbids. Where it makes a site's atoms differ, the largest is given. An NQR line leaves out the hyperfine field of that order, which would split it."], "caution": "Some of these results are doubtful; see the notes after them.", "values": {"sites": {"Nb": {"Vzz_1e21_V_per_m2": -2.2, "asymmetry": 0.0, "Vzz_axis": "along c (towards a neighbouring Sn)", "isotope": "93Nb", "quadrupole_coupling_size_MHz": 17.0, "highest_NQR_line_MHz": 2.84}, "V": {"Vzz_1e21_V_per_m2": -1.2, "asymmetry": 0.0, "isotope": "51V", "quadrupole_coupling_size_MHz": 1.5, "highest_NQR_line_MHz": 0.322}, "Sn": {"Vzz_1e21_V_per_m2": -10.6, "asymmetry": 0.0}}}, "structure": {"cell": {"a": 3.417, "c": 9.026}, "sites": [["Nb", "2a", 0, 0, 0], ["V", "2a", 0, 0, 0.3567], ["Sn", "2a", 0, 0, 0.6828]], "relaxed_in": "r²SCAN", "starting_structure": "a calculated one from the Alexandria database"}, "ground_state": {"method": "r²SCAN", "program": "dft", "energy_above_hull_meV_per_atom": 87, "magnetic_order": "ferromagnetic", "kind_of_order_is_decided_in_this_method": false}, "notes_on_the_results": {"notes": ["By Löwdin's projections, Nb's d orbitals hold 4.54 electrons, and dxy + dx²−y² − (dxz + dyz)/2 − dz² is −0.06, with z along the axis of Vzz. These counts move charge from anions to cations, so they compare only between sites with like neighbours, and to about 0.03 electron. A positive imbalance makes Vzz more positive, but uneven p orbitals, which aren't counted, often outweigh it.", "At V and Sn, a coarser mesh of k-points may change the gradient by up to a quarter, or by 0.04 × 10²¹ V/m² where it is small.", "The remaining notes are on the crystal's structure and ground state.", "The magnetic order is undecided, since the lowest states are too close to rank with confidence. DFT often gives a metal weak moments that the real one lacks, so this one's may not be real."]}, "run_times": {"this_property": ["r²SCAN single point with electric field gradients, 2 runs (3 atoms, spin-polarised): 44 s (7,776 k-points) and 1.9 min (19,773 k-points) on 16 vCPUs (AMD EPYC).", "r²SCAN single point (3 atoms, 4,000 k-points, spin-polarised): 1.7 min on 4 vCPUs (AMD EPYC).", "Together these used 50 vCPU-minutes."]}}